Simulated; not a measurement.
{"title": "Dissociative adsorption, on bare Al(111): BCl₃ dissociates at its bond to Cl", "sort": "dissociative adsorption", "process": "Steps of this sort occur in chemical vapour and atomic layer deposition. These molecules and this surface are one of many combinations that were calculated for comparison, and need not be a working process.", "equation": "BCl₃ → BCl₂* + Cl*", "notation": "A star marks what is bound to the surface.", "surface": "bare Al(111)", "molecules": ["BCl₃, boron trichloride"], "series": [{"series": "on several surfaces: BCl₃ dissociates at its bond to Cl", "what_changes": "the surface", "here": "bare Al(111)"}, {"series": "on bare Al(111): MCl₃ dissociates at its bond to Cl", "what_changes": "the central atom M", "here": "B"}, {"series": "on bare Al(111): BL₃ dissociates at its bond to L", "what_changes": "the ligand L", "here": "Cl"}], "method": {"slab": "The slab was cut from the bulk crystal, with 4 atomic layers. The lowest 2 are held at the bulk's places. The cell has r²SCAN+rVV10's own lattice constants. For this record DFT relaxed all but the 32 held atoms of the slab's 64 (Al₆₄), in a periodic cell of 11.28 by 11.28 Å at 120° (1.10 nm²) that is 25 Å high.", "dft": "Plane-wave PAW DFT in our DFT code, with a cutoff of 510 eV (around which the plane waves fade out), a 3×3 mesh of k-points centred on Γ, Gaussian smearing of 0.2 eV and a dipole correction. Each gas is one molecule in a box, at the same cutoff. Structures were converged on r²SCAN+rVV10's own forces, to 0.03 eV/Å unless a doubt says otherwise, by our optimiser, in which a learned potential only chooses the next point. Each energy is then a single point with a search for lower electronic states, magnetic ones included. The values in rev-vdW-DF2 and RPBE are such single points on r²SCAN+rVV10's structures, and not those methods' own minima or saddles. RPBE has no dispersion term, so can put a state that dispersion binds, as it does a large adsorbed molecule, far too high.", "search": "Paths were searched with the potential PET-MAD (PET-MAD-S 1.6, learned from r²SCAN without spin), with D3(BJ) added. From 4 choices of reacting atoms it relaxed 209 poses with the bonds half made, tried to climb from 21 of them to saddles, and drove the bonds from 20 other starts, and found 41 paths, repeats included. The choices were of these sorts: over one Al atom; with the molecule's B brought to an Al atom bonded to nine Al, and its Cl to an Al atom bonded to nine Al. A second learned potential made 137 further searches for saddles and relaxed 200 poses of the adsorbed gas. 9 of the lowest paths were then tried in DFT. The record gives one that runs downhill from the gas if there is one, and otherwise the lowest, preferring those without side reactions. Each saddle has a negative curvature in DFT, and was followed down on both sides. A lower path, or another reaction altogether, may exist. Any barrier between the gas and the path's start wasn't searched for in DFT.", "zero_point_terms": "They are harmonic, from the vibrations of 5 atoms at and around the reacting bonds, with all the others held. Each is for r²SCAN+rVV10's own states, and needn't suit a method whose value is between others.", "warnings": "The optimiser's points go through the program's interface for dynamics, which can warn of a trajectory's energy whenever the search jumps to an unrelated structure. A real change of electronic state at a given structure shows against its single point, and is then listed as a doubt."}, "known_errors": ["This sort of step missed our check against measurements. Against 10 barriers from the gas to the dissociation of H₂, CH₄ and NH₃ on elemental metals, derived from experiments, r²SCAN+rVV10 was off by 0.34 eV on average (55% of their mean size), and too low in 9. Of 24 differences over 0.3 eV between those cases, r²SCAN+rVV10 had the right sign in 24, and was off by 0.26 eV (35%) on average. Most of the references are for a rigid face, where ours relaxes. That of H₂ on Ru is on the way in from the gas, where ours is a later saddle. No precursor was checked.", "In 97 random steps of this kind, searched with one potential, a second search with twice the tries found a path more than 0.1 eV lower, or one with no barrier, in 16, where barriers averaged 0.9 eV. Three slower ones hadn't ended, and neither search can find a mechanism that wasn't among its routes.", "On our structures, mostly of non-metals, VASP's single points repeated 133 of r²SCAN+rVV10's barriers to 0.008 eV on average (1% of their mean size), and 159 reaction energies to 0.012 eV (1%). A finer k-mesh moved such values by under 0.01 eV on average (under 1%), and by 0.17 eV at most.", "Energies are electronic ones, extrapolated to no smearing, with no zero-point, thermal or entropy terms and no spin–orbit coupling. They hold for this slab and coverage, and the slab's size wasn't varied for this case."], "reacting_bonds": {"site_and_mechanism": "over one Al atom (as the search began, since a pair that it drew together doesn't meet on the path)", "bonds_to_break": ["B65–Cl66"], "pairs_that_the_search_drew_together": ["B65–Al51", "Cl66–Al51"]}, "outcome": "Two saddles were found on the path.", "values": [{"quantity": "barrier", "definition": "The energy of saddle 2 less that of the path's start. It's the path's largest rise from a minimum to a later saddle.", "eV": {"r²SCAN+rVV10": 0.06, "rev-vdW-DF2": 0.06, "RPBE": 0.04}, "agreement": "The slab's 2 methods with dispersion span 0.00 eV.", "zero_point_term_to_add_eV": {"r²SCAN+rVV10": -0.01}}, {"quantity": "saddle's energy from the gas", "definition": "The energy of saddle 2 less that of the reactants apart. It's negative where the saddle lies below the gas's level.", "eV": {"r²SCAN+rVV10": -0.45, "rev-vdW-DF2": -0.55, "RPBE": 0.33}, "agreement": "The slab's 2 methods with dispersion agree on the sign, and span 0.10 eV, or 22% of r²SCAN+rVV10's value. RPBE, without dispersion, has the opposite sign to r²SCAN+rVV10.", "zero_point_term_to_add_eV": {"r²SCAN+rVV10": -0.03}}, {"quantity": "reverse barrier", "definition": "The energy of saddle 2 less that of the path's end. It's the largest such rise on the way back from the path's end.", "eV": {"r²SCAN+rVV10": 0.13, "rev-vdW-DF2": 0.11, "RPBE": 0.18}, "agreement": "The slab's 2 methods with dispersion span 0.02 eV, or 15% of r²SCAN+rVV10's value.", "zero_point_term_to_add_eV": {"r²SCAN+rVV10": -0.01}}, {"quantity": "largest rise", "definition": "Each method's own largest rise from one state to a later one, between the reactants and the products, among the states that it calculated. In r²SCAN+rVV10 it's from the path's start to saddle 2.", "eV": {"r²SCAN+rVV10": 0.06, "rev-vdW-DF2": 0.06, "RPBE": 0.33}, "agreement": "The slab's 2 methods with dispersion span 0.00 eV.", "zero_point_term_to_add_eV": {"r²SCAN+rVV10": -0.01}}, {"quantity": "adsorption energy", "definition": "The energy of the path's start less that of the reactants apart. It's negative where the gas binds, before it reacts. Only places near the reacting sites were searched.", "eV": {"r²SCAN+rVV10": -0.51, "rev-vdW-DF2": -0.61, "RPBE": 0.3}, "agreement": "The slab's 2 methods with dispersion agree on the sign, and span 0.10 eV, or 20% of r²SCAN+rVV10's value. RPBE, without dispersion, has the opposite sign to r²SCAN+rVV10.", "zero_point_term_to_add_eV": {"r²SCAN+rVV10": -0.02}}, {"quantity": "reaction energy", "definition": "The energy of the path's end less that of the reactants apart. It's negative where the step releases energy. The product is the minimum in which this path ends, and may not be the lowest.", "eV": {"r²SCAN+rVV10": -0.58, "rev-vdW-DF2": -0.66, "RPBE": 0.15}, "agreement": "The slab's 2 methods with dispersion agree on the sign, and span 0.08 eV, or 14% of r²SCAN+rVV10's value. RPBE, without dispersion, has the opposite sign to r²SCAN+rVV10.", "zero_point_term_to_add_eV": {"r²SCAN+rVV10": -0.03}}, {"quantity": "reaction energy to the lowest product found", "definition": "The same equation's energy, to the lowest product of a separate search over sites and conformers, which a learned potential proposed and DFT relaxed. No path to that product was calculated. This case's series take this value. Its route or site, before it relaxed: over one Al atom. In it B65 is bonded to Cl68, Cl67, Al56 and Al51; Cl66 is bonded to Al62.", "eV": {"r²SCAN+rVV10": -0.8, "rev-vdW-DF2": -0.89, "RPBE": 0.01}, "agreement": "The slab's 2 methods with dispersion agree on the sign, and span 0.09 eV, or 11% of r²SCAN+rVV10's value."}], "rate_constants": {"about": "log₁₀ of rates in s⁻¹ over one saddle at one site, by harmonic transition-state theory. Each takes its method's energies, and r²SCAN+rVV10's quantum vibrations of the atoms that the zero-point terms cover, with those under 50 cm⁻¹ raised to that. The spread is that of the methods with dispersion. It isn't the whole error, since tunnelling, other paths, anharmonic motion and the other atoms' entropy are left out. None is given where a barrier is too low for the theory, or from a molecule that the method binds by under 3kT. They haven't been checked against measurements, and aren't rates of growth or etching.", "tables": [{"of": "Backwards from the path's end over saddle 2.", "rates": [{"celsius": 100, "log10_per_second": {"r²SCAN+rVV10": 10.3, "rev-vdW-DF2": 10.5, "RPBE": 9.6}, "spread_in_decades": 0.2}, {"celsius": 200, "log10_per_second": {"r²SCAN+rVV10": 10.7, "rev-vdW-DF2": 10.8, "RPBE": 10.1}, "spread_in_decades": 0.1}, {"celsius": 300, "log10_per_second": {"r²SCAN+rVV10": 10.9, "rev-vdW-DF2": 11.0, "RPBE": 10.4}, "spread_in_decades": 0.1}, {"celsius": 400, "log10_per_second": {"r²SCAN+rVV10": 11.0, "rev-vdW-DF2": 11.2, "RPBE": 10.6}, "spread_in_decades": 0.2}]}]}, "states": {"about": "All of these are r²SCAN+rVV10's, unless a key names another method. An atom's number is its place in the cell, and a bonded neighbour is any atom within about 1.3 times the sum of the covalent radii, which at a saddle can be a mere contact. Energies count from the surface before the step, with any arriving gas far away. An imaginary wavenumber is from DFT's curvature along a direction that the optimiser's model gave, so its size is a lower limit. Bader's charges are left out where their basins were doubtful, and on a slab with covalent bonds between like atoms, where their signs can mislead. Löwdin's are on another scale, and are too positive by the electrons that their orbitals miss, as their mean shows. Where a molecule has no bound empty level, its LUMO is a state of its box. The dipole is the whole cell's, and is positive where its positive end is on top.", "in_order": [{"state": "the surface before the step", "is": "a minimum", "bonded_neighbours_Å": {"Al51": "9 Al at 2.82 to 2.83"}, "loewdin_charges_e": {"Al51": 0.05, "mean of all atoms": 0.05}, "work_function_eV": 4.14, "dipole_e_Å": 0.0}, {"state": "the arriving gas", "is": "a molecule of BCl₃", "lengths_Å": {"B65–Cl66": 1.74}, "bonded_neighbours_Å": {"B65": "Cl66 1.74, Cl67 1.74, Cl68 1.74", "Cl66": "B65 1.74"}, "bader_charges_e": {"B65": 2.12, "Cl66": -0.71}, "loewdin_charges_e": {"B65": 0.2, "Cl66": 0.01, "mean of all atoms": 0.06}, "homo_lumo_gap_eV": {"r²SCAN+rVV10": 5.6}}, {"state": "the path's start", "is": "a minimum", "energy_eV": -0.51, "lengths_Å": {"B65–Cl66": 1.94, "B65–Al51": 3.11, "Cl66–Al51": 2.48}, "bonded_neighbours_Å": {"Al51": "Cl66 2.48, 9 Al at 2.79 to 2.92", "B65": "Cl67 1.80, Cl68 1.94, Cl66 1.94, Al63 2.23", "Cl66": "B65 1.94, Al51 2.48"}, "loewdin_charges_e": {"Al51": 0.16, "B65": -0.12, "Cl66": -0.01, "mean of all atoms": 0.05}, "work_function_eV": 4.64, "dipole_e_Å": -0.33, "other_bonds_since_the_reactants": "Al52–Cl68 and Al63–B65 formed"}, {"state": "saddle 1", "is": "a saddle", "energy_eV": -0.46, "lengths_Å": {"B65–Cl66": 1.99, "B65–Al51": 3.16, "Cl66–Al51": 2.41}, "imaginary_wavenumber_per_cm": 32, "bonded_neighbours_Å": {"Al51": "Cl66 2.41, 9 Al at 2.80 to 2.94", "B65": "Cl67 1.81, Cl68 1.86, Cl66 1.99, Al63 2.23", "Cl66": "B65 1.99, Al51 2.41"}, "loewdin_charges_e": {"Al51": 0.18, "B65": -0.11, "Cl66": -0.03, "mean of all atoms": 0.05}, "work_function_eV": 4.79, "dipole_e_Å": -0.42, "other_bonds_since_the_reactants": "Al63–B65 formed"}, {"state": "intermediate 1", "is": "a minimum", "energy_eV": -0.49, "lengths_Å": {"B65–Cl66": 2.01, "B65–Al51": 3.22, "Cl66–Al51": 2.4}, "other_bonds_since_the_reactants": "Al63–B65 formed"}, {"state": "saddle 2", "is": "a saddle", "energy_eV": -0.45, "lengths_Å": {"B65–Cl66": 2.35, "B65–Al51": 3.37, "Cl66–Al51": 2.28}, "imaginary_wavenumber_per_cm": 151, "bonded_neighbours_Å": {"Al51": "Cl66 2.28, 9 Al at 2.80 to 3.02", "B65": "Cl68 1.79, Cl67 1.80, Al63 2.18", "Cl66": "Al51 2.28"}, "loewdin_charges_e": {"Al51": 0.22, "B65": -0.08, "Cl66": -0.17, "mean of all atoms": 0.05}, "work_function_eV": 4.84, "dipole_e_Å": -0.45, "other_bonds_since_the_reactants": "Al63–B65 formed"}, {"state": "the path's end", "is": "a minimum", "energy_eV": -0.58, "lengths_Å": {"B65–Cl66": 3.44, "B65–Al51": 3.88, "Cl66–Al51": 2.19}, "bonded_neighbours_Å": {"Al51": "Cl66 2.19, 9 Al at 2.83 to 3.09", "B65": "Cl68 1.77, Cl67 1.77, Al63 2.15", "Cl66": "Al51 2.19"}, "loewdin_charges_e": {"Al51": 0.26, "B65": -0.07, "Cl66": -0.31, "mean of all atoms": 0.05}, "work_function_eV": 4.8, "dipole_e_Å": -0.43, "other_bonds_since_the_reactants": "Al63–B65 formed"}]}, "structures": {"about": "Positions in Å of the reacting groups and the atoms that hold them, with the vacuum along +z. The slab is periodic in its plane, so two bonded atoms may be printed a cell apart. The minima and saddles are r²SCAN+rVV10's.", "the path's start": "Al51 2.87 1.60 13.02; Al52 1.41 4.13 13.02; Al63 -0.01 1.62 13.08; B65 0.66 2.01 15.17; Cl66 2.45 1.30 15.44; Cl67 -0.46 1.36 16.42; Cl68 0.94 3.92 15.45", "saddle 1": "Al51 2.85 1.62 13.05; Al52 1.41 4.12 12.89; Al63 -0.01 1.62 13.03; B65 0.54 1.87 15.18; Cl66 2.47 1.46 15.42; Cl67 -0.41 0.73 16.22; Cl68 0.37 3.65 15.71", "saddle 2": "Al51 2.85 1.63 13.13; Al52 1.41 4.12 12.84; Al63 -0.03 1.63 13.04; B65 0.19 1.57 15.21; Cl66 2.53 1.64 15.39; Cl67 -0.17 0.00 16.02; Cl68 -0.29 3.03 16.13", "the path's end": "Al51 2.84 1.63 13.24; Al52 1.41 4.09 12.85; Al63 -0.02 1.63 13.03; B65 -0.54 1.55 15.12; Cl66 2.88 1.65 15.43; Cl67 -0.66 0.02 16.02; Cl68 -0.88 3.01 16.05"}, "run_times": ["search for the step's paths with the learned potential PET-MAD and D3(BJ) (68 atoms): 1,880 s on 16 vCPUs (Intel Xeon).", "first guesses at the step's saddles with the learned potential PET-MAD and D3(BJ) (68 atoms): 154 s on 16 vCPUs (AMD EPYC).", "searches for saddles and their ends with a learned potential, and not DFT, 3 runs (68 atoms): 6 to 200 s each on one shared H100.", "turning groups about their bonds, with no energies: 2 s on 4 vCPUs (AMD EPYC).", "relaxations with a learned potential, and not DFT, 2 runs (68 atoms): 9 to 44 s each on one shared H100.", "checks of the proposed structures with the learned potential PET-MAD and D3(BJ), 2 runs (68 atoms): 18 to 133 s each on 8 vCPUs (AMD EPYC, Intel Xeon).", "r²SCAN+rVV10 relaxation in our DFT code, with the learned potential PET-MAD choosing the steps, 9 runs (64 to 68 atoms): 28 to 143 s each on 16 vCPUs (AMD EPYC, Intel Xeon).", "r²SCAN+rVV10 single point in our DFT code, with a search for lower electronic states, 14 runs (64 to 68 atoms): 92 to 585 s each on 16 vCPUs (AMD EPYC, AMD EPYC 9755, Intel Xeon, Intel Xeon 6975P-C, Intel Xeon Platinum 8488C).", "r²SCAN+rVV10 relaxation of a molecule in our DFT code, with the learned potential PET-MAD choosing the steps (4 atoms): 14 s on 8 vCPUs (AMD EPYC).", "r²SCAN+rVV10 single point of a molecule in our DFT code, with a search for lower electronic states (4 atoms): 14 s on 8 vCPUs (AMD EPYC).", "r²SCAN+rVV10 search for saddles and their ends in our DFT code, with the learned potential PET-MAD choosing the steps (68 atoms): 4,911 s on 16 vCPUs (Intel Xeon).", "search for the lowest product with the learned potential PET-MAD and D3(BJ) (68 atoms): 327 s on 16 vCPUs (Intel Xeon).", "rev-vdW-DF2 single point in our DFT code, with a search for lower electronic states, 2 runs (64 to 68 atoms): 70 to 149 s each on 16 vCPUs (AMD EPYC, Intel Xeon 6975P-C).", "RPBE single point in our DFT code, with a search for lower electronic states, 2 runs (64 to 68 atoms): 71 to 147 s each on 16 vCPUs (AMD EPYC, Intel Xeon).", "rev-vdW-DF2 single point of a molecule in our DFT code, with a search for lower electronic states (4 atoms): 19 s on 8 vCPUs (AMD EPYC).", "RPBE single point of a molecule in our DFT code, with a search for lower electronic states (4 atoms): 11 s on 8 vCPUs (AMD EPYC).", "rev-vdW-DF2 single points on 4 structures in our DFT code, with a search for lower electronic states (68 atoms): 495 s on 16 vCPUs (Intel Xeon).", "RPBE single points on 4 structures in our DFT code, with a search for lower electronic states (68 atoms): 491 s on 16 vCPUs (Intel Xeon 6975P-C).", "r²SCAN+rVV10 force constants by finite differences in our DFT code, 5 runs (64 to 68 atoms): 44 to 830 s each on 16 vCPUs (AMD EPYC, AMD EPYC 9755, Intel Xeon).", "r²SCAN+rVV10 force constants by finite differences in our DFT code (4 atoms): 71 s on 8 vCPUs (AMD EPYC)."]}